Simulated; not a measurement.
{"formula": "GaCrRhO6", "space_group": "P4_2nm", "property": "band gap", "method": {"name": "HSE06, without phonons or spin–orbit coupling", "program": "dft", "known_error": "In our tests on 44 magnetic insulators of 3d metals, HSE06 missed the measured gap, mostly an edge of absorption, by 0.7 eV on average, and was usually too wide."}, "notes": ["The least direct gap is taken within one spin.", "HSE06's band edges were sought on its k-mesh, at points where the ground state's bands lie at or near their edges, and where its own levels pointed to a narrower gap. So a place that symmetry doesn't fix is usually taken from those bands, and is only rough.", "Coordinates of k are in the reciprocal axes of the conventional cell.", "The remaining notes are on the crystal's structure and ground state.", "Without a U, r²SCAN can turn an insulating oxide or halide with moments into a metal.", "r²SCAN can give a metal moments that are too large, or that the real one lacks, and can choose the wrong order."], "caution": "Some of these results are doubtful; see the notes after them.", "values": {"band_gap_eV": 0.37, "gap_type": "indirect, but nearly direct", "valence_top_at": "Γ", "conduction_bottom_at": "near k = (0.5, 0.06, 0.5)", "least_direct_gap_eV": 0.4, "least_direct_gap_at": "Γ"}, "structure": {"cell": {"a": 4.471, "c": 8.942}, "sites": [["Ga", "2a", 0, 0, 0], ["Cr", "2a", 0, 0, 0.3318], ["Rh", "2a", 0, 0, 0.6671], ["O", "4c", 0.1906, 0.1906, 0.4937], ["O", "4c", 0.1931, 0.1931, 0.1714], ["O", "4c", 0.2019, 0.2019, 0.834]], "relaxed_in": "r²SCAN", "starting_structure": "a calculated one from the Alexandria database"}, "ground_state": {"method": "r²SCAN", "program": "dft", "energy_above_hull_meV_per_atom": 86, "band_gap_eV": 0.0, "magnetic_order": "ferrimagnetic"}, "notes_on_the_results": {"notes": ["Both edges belong to the spin of the positive moments.", "HSE06 can hold up moments and open a false gap in a compound of a 4d or 5d metal that is really a metal, as many ruthenates and molybdates are.", "The remaining notes are on the crystal's structure and ground state.", "The ground state leaves out spin–orbit coupling, which is strong on Rh, and can change or remove the moments, and with them the order and any gap."]}, "run_times": {"this_property": ["HSE06 single point with band energies, 3 runs (18 atoms, 72 k-points, spin-polarised): from 76 s (bands at 3 k-points) to 1.9 min (bands at 11 k-points) on 16 vCPUs (AMD EPYC), summing to 4.8 min.", "PBEsol+U single point, 8 runs (18 atoms, 16 k-points, spin-polarised): 9 to 13 s each on 4 vCPUs (AMD EPYC), summing to 86 s.", "PBEsol+U search for the lowest filling of the orbitals (18 atoms, 16 k-points, spin-polarised, light settings): 37 s on 4 vCPUs (AMD EPYC).", "Together these used 84 vCPU-minutes."]}}